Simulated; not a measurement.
{"formula": "BaCuInSe3", "space_group": "Cmcm", "property": "band gap", "method": {"name": "HSE06, without phonons or spin–orbit coupling, but for the values that name the coupling", "program": "dft", "known_error": "In our tests on 80 compounds of Cu or Ag, HSE06 missed the measured gap by 0.35 eV on average, and was usually too narrow."}, "notes": ["The change that spin–orbit coupling makes to the gap is from HSE06 made self-consistent with it."], "values": {"band_gap_eV": 0.85, "gap_type": "direct", "valence_top_at": "Γ", "conduction_bottom_at": "Γ", "least_direct_gap_eV": 0.85, "band_gap_with_spin_orbit_eV": 0.78, "least_direct_gap_with_spin_orbit_eV": 0.78}, "structure": {"cell": {"a": 4.119, "b": 13.464, "c": 10.62}, "sites": [["Ba", "4c", 0, 0.2519, 0.25], ["Cu", "4c", 0, 0.541, 0.25], ["In", "4a", 0, 0, 0], ["Se", "4c", 0, 0.9384, 0.25], ["Se", "8f", 0, 0.3663, 0.5507]], "relaxed_in": "r²SCAN+rVV10", "starting_structure": "a calculated one from the Open Quantum Materials Database"}, "ground_state": {"method": "r²SCAN+rVV10", "program": "dft", "energy_above_hull_meV_per_atom": 48, "band_gap_eV": 0.26, "magnetic_order": "none"}, "run_times": {"this_property": ["HSE06 single point with band energies, 4 runs (12 atoms): from 12 s (12 k-points, bands at 4 k-points) to 49 s (81 k-points, bands at 5 k-points) on 16 vCPUs (AMD EPYC), summing to 2.1 min.", "HSE06 single point, 2 runs (12 atoms): 13 s (12 k-points) and 31 s (81 k-points) on 16 vCPUs (AMD EPYC).", "r²SCAN+SOC single point with band energies (12 atoms, 48 k-points, with a search for the band edges over many further k-points): 20 s on 16 vCPUs (AMD EPYC).", "HSE06+SOC single point (12 atoms, 12 k-points): 53 s on 16 vCPUs (AMD EPYC).", "HSE06+SOC single point with band energies (12 atoms, 12 k-points, bands at 4 k-points): 63 s on 32 vCPUs (AMD EPYC).", "r²SCAN single point, 2 runs (12 atoms): 12 s (48 k-points) and 26 s (144 k-points) on 4 vCPUs (AMD EPYC).", "r²SCAN single point with band energies (12 atoms, 96 k-points, bands at 99 k-points): 14 s on 16 vCPUs (AMD EPYC).", "r²SCAN single point with band energies (12 atoms, 96 k-points, bands at 4 k-points): 20 s on 4 vCPUs (AMD EPYC).", "Together these used 1.8 vCPU-hours."]}}